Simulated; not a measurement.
{"material": "amorphous Si₆₄La₂₈Al₈ oxynitride with 31% N", "family": "silicate glasses and oxynitrides", "design": {"base": "Si", "second": "Al", "second_percent": 8, "third": "La", "third_percent": 28, "fourth": null, "fourth_percent": 0, "nitrogen": 31}, "nominal_atomic_percent": {"Al": 3.11, "La": 10.87, "N": 18.96, "O": 42.21, "Si": 24.85}, "method": "One cell of this glass, which learned potentials quenched from the melt and DFT then relaxed. One cell's values scatter about the glass's. Springs kept the hot anions from pairing. So fast a quench leaves more disorder than a real glass has, and the composition may really crystallise or unmix. VASP then calculated the cells in r²SCAN+rVV10 at one k-point, without spin. A cell counts as relaxed if no force is over 0.15 eV/Å. A learned potential proposes how the ions follow a strain or a field, and directions in which it slides are pinned. That can leave one cell's modulus a fifth too high. The moduli are Voigt's averages, an upper bound. Neighbours are counted within 1.32 times the cation's usual distance to its three nearest anions, and their means are over the cations. The mean bond length averages each kind of bond's median. The formation energy is from the elements' crystals and molecules, whose runs had their own cutoff and k-meshes, with no correction. The electrons' responses are plain r²SCAN's. The spectrum is of independent electrons on a finer mesh, with the empty bands raised by HSE06's shift. Tauc's line is fitted where α is 30,000 to 200,000 per cm, and no gap is given where it ends well below the cells' lowest transitions. The index is at 633 nm, from ε∞ in a finite field, with that spectrum's dispersion.", "check_against_measurements": {"summary": "Against measurements on dense films and bulk glasses of oxides and oxynitrides, this method's mean error, and its root-mean-square error in a change, were: density 1% low and 5% (45 cases); Young's modulus 18% low and 21% (29 cases); index 1% high and 3% (34 cases); dielectric constant κ 3% low and 37% (76 cases); Tauc gap 13% low and 23% (31 cases, and 1 with no value). Over amorphous materials of all sorts, they were 1% high and 2% for 50 bond lengths, and 1% high and 13% for 53 coordination numbers. No formation energy or thermal conductivity was compared.", "properties": {"density": {"bar": "met", "least_change_taken_as_resolved": "12%"}, "Young's modulus": {"bar": "missed, with an error in a change of 21% (23% among films), against a bar of 11% and 64% for predicting no change", "least_change_taken_as_resolved": "26%"}, "refractive index": {"bar": "missed, with an error in a change of 4.1% among films, against a bar of 3.5% and 19% for predicting no change", "least_change_taken_as_resolved": "7%"}, "dielectric constant κ": {"bar": "missed, with an error in a change of 37% (45% among films), against a bar of 15% and 90% for predicting no change", "least_change_taken_as_resolved": "45%"}, "Tauc gap": {"bar": "missed, with an error in a change of 23%, against a bar of 9% and 39% for predicting no change", "least_change_taken_as_resolved": "26%"}, "mean bond length": {"bar": "missed, with an error in a change of 2.7% among films, against a bar of 2% and 22% for predicting no change", "least_change_taken_as_resolved": "4%"}, "mean coordination number": {"bar": "missed, with an error in a change of 13% (15% among films), against a bar of 10% and 69% for predicting no change", "least_change_taken_as_resolved": "17%"}}}, "atoms_in_the_cell": {"Al": 3, "La": 11, "N": 20, "O": 43, "Si": 26}, "density_g_per_cm3": 3.868, "youngs_modulus_gpa": 91.352, "mean_coordination": 4.9, "mean_bond_length_angstrom": 2.05, "formation_energy_ev_per_atom": -2.561, "static_dielectric_constant": 13.334, "refractive_index": 1.852, "tauc_gap_ev": 4.55, "bulk_modulus_gpa": 70.77, "shear_modulus_gpa": 35.549, "electronic_dielectric_constant": 3.349, "hse06_gap_between_levels_at_gamma_ev": 4.126, "failures": [], "structure_from_the_learned_potential": {"cubic_cell_side_angstrom": 11.259, "positions_angstrom": {"Al": [[0.615, 6.422, 9.726], [2.289, 8.984, 1.507], [8.679, 8.778, 4.835]], "La": [[8.854, 3.785, 10.096], [5.254, 2.92, 6.553], [2.994, 4.04, 2.069], [2.371, 1.075, 9.011], [9.019, 0.273, 2.038], [10.404, 8.936, 10.806], [7.481, 0.024, 9.085], [8.112, 6.732, 2.059], [8.21, 5.162, 5.993], [3.099, 8.008, 8.521], [1.675, 10.05, 5.059]], "N": [[9.816, 3.933, 7.369], [6.286, 0.366, 6.29], [10.47, 6.559, 10.972], [7.534, 8.855, 9.869], [6.906, 4.951, 10.727], [0.303, 10.952, 9.286], [4.878, 3.161, 0.653], [3.5, 0.507, 5.36], [9.381, 4.562, 1.172], [2.927, 10.535, 0.593], [11.2, 2.154, 10.615], [2.591, 1.548, 2.719], [8.803, 10.556, 5.166], [9.229, 0.059, 10.794], [0.972, 4.563, 0.703], [11.072, 6.54, 7.923], [5.91, 6.815, 3.182], [0.817, 2.1, 7.241], [3.2, 3.411, 7.591], [6.789, 9.118, 4.845]], "O": [[4.628, 0.862, 10.613], [6.006, 4.789, 5.266], [6.835, 4.313, 8.015], [8.841, 2.335, 2.714], [1.325, 8.048, 9.962], [0.238, 4.496, 9.327], [4.404, 9.518, 6.365], [11.031, 0.123, 3.968], [2.601, 2.989, 5.038], [4.132, 9.673, 9.596], [6.523, 1.326, 1.439], [2.453, 10.02, 2.945], [3.541, 7.79, 1.632], [9.601, 1.469, 8.498], [0.509, 8.676, 1.666], [8.681, 4.87, 3.788], [4.629, 4.522, 9.41], [6.933, 1.998, 10.212], [4.324, 0.664, 7.877], [1.083, 4.662, 6.541], [4.696, 11.168, 2.525], [11.038, 10.825, 6.502], [3.777, 5.291, 3.869], [2.364, 5.769, 9.124], [0.81, 8.078, 4.262], [6.996, 0.392, 3.657], [8.209, 9.128, 1.188], [9.571, 8.295, 3.36], [9.284, 7.552, 5.972], [6.113, 7.691, 0.744], [9.714, 1.735, 5.841], [5.883, 10.204, 0.217], [6.529, 8.608, 7.402], [4.741, 5.596, 1.106], [5.872, 6.704, 8.917], [6.956, 4.27, 2.047], [10.949, 6.328, 2.443], [8.394, 6.913, 8.2], [1.565, 9.402, 7.44], [2.405, 3.282, 10.12], [4.984, 7.093, 5.708], [10.117, 9.015, 8.126], [4.965, 2.18, 3.827]], "Si": [[3.309, 1.713, 4.237], [5.916, 4.463, 0.77], [6.946, 8.981, 0.178], [4.634, 11.193, 6.465], [9.798, 7.516, 7.533], [11.184, 4.883, 7.666], [3.1, 4.326, 9.006], [7.138, 10.809, 5.09], [8.548, 3.88, 2.473], [7.073, 7.787, 8.689], [6.109, 5.104, 9.261], [11.156, 7.847, 2.999], [5.75, 1.064, 2.868], [10.812, 5.484, 0.994], [1.876, 3.223, 6.534], [10.144, 0.26, 5.289], [5.694, 8.531, 5.971], [0.833, 3.536, 10.642], [4.971, 7.077, 1.8], [5.126, 5.95, 4.43], [5.729, 1.882, 0.058], [3.098, 0.048, 2.149], [10.449, 0.835, 9.918], [0.158, 10.057, 7.897], [10.386, 2.308, 7.224], [4.354, 10.518, 10.932]]}}, "structure_relaxed_by_dft": {"cubic_cell_side_angstrom": 11.239, "positions_angstrom": {"Al": [[0.621, 6.4, 9.715], [2.265, 8.934, 1.536], [8.644, 8.749, 4.785]], "La": [[8.847, 3.77, 10.04], [5.321, 2.954, 6.787], [2.975, 4.053, 2.148], [2.339, 1.052, 8.959], [9.042, 0.23, 2.087], [10.364, 8.921, 10.783], [7.398, 11.225, 9.062], [8.102, 6.673, 1.986], [8.232, 5.15, 5.965], [3.105, 7.999, 8.483], [1.673, 10.052, 5.058]], "N": [[9.802, 3.909, 7.403], [6.323, 0.391, 6.285], [10.446, 6.525, 10.964], [7.542, 8.813, 9.9], [6.886, 4.971, 10.755], [0.283, 10.918, 9.276], [4.822, 3.202, 0.614], [3.497, 0.552, 5.377], [9.381, 4.516, 1.169], [2.904, 10.454, 0.595], [11.239, 2.152, 10.516], [2.589, 1.532, 2.684], [8.804, 10.551, 4.996], [9.207, 0.09, 10.808], [1.001, 4.538, 0.685], [11.039, 6.523, 7.909], [5.949, 6.783, 3.232], [0.786, 2.068, 7.177], [3.144, 3.387, 7.494], [6.774, 9.12, 4.855]], "O": [[4.511, 0.884, 10.616], [6.006, 4.783, 5.342], [7.007, 4.366, 8.078], [8.822, 2.299, 2.753], [1.334, 8.016, 9.936], [0.306, 4.52, 9.299], [4.403, 9.545, 6.376], [11.083, 0.173, 3.98], [2.49, 2.984, 4.925], [4.113, 9.686, 9.539], [6.477, 1.352, 1.376], [2.439, 9.995, 2.953], [3.511, 7.746, 1.741], [9.557, 1.455, 8.492], [0.479, 8.642, 1.68], [8.683, 4.853, 3.773], [4.726, 4.356, 9.147], [6.813, 1.999, 10.093], [4.384, 0.71, 7.889], [1.043, 4.644, 6.473], [4.688, 11.132, 2.488], [10.953, 10.768, 6.49], [3.773, 5.326, 3.927], [2.459, 5.755, 9.091], [0.78, 8.068, 4.287], [6.95, 0.402, 3.613], [8.18, 9.15, 1.222], [9.531, 8.196, 3.335], [9.24, 7.555, 5.964], [6.059, 7.731, 0.795], [9.635, 1.715, 5.845], [5.875, 10.238, 0.149], [6.518, 8.639, 7.433], [4.743, 5.602, 1.173], [5.836, 6.7, 8.921], [6.951, 4.223, 2.057], [10.986, 6.262, 2.452], [8.365, 6.9, 8.201], [1.561, 9.406, 7.429], [2.453, 3.27, 10.055], [4.992, 7.096, 5.758], [10.083, 8.987, 8.131], [4.936, 2.202, 3.765]], "Si": [[3.31, 1.723, 4.21], [5.894, 4.459, 0.803], [6.917, 8.994, 0.211], [4.658, 11.225, 6.454], [9.765, 7.496, 7.519], [11.169, 4.872, 7.643], [3.128, 4.289, 8.916], [7.133, 10.814, 5.042], [8.545, 3.838, 2.475], [7.055, 7.781, 8.698], [6.146, 5.113, 9.265], [11.129, 7.791, 3.012], [5.721, 1.082, 2.812], [10.817, 5.44, 0.995], [1.828, 3.195, 6.439], [10.127, 0.272, 5.259], [5.689, 8.549, 5.989], [0.887, 3.527, 10.595], [4.965, 7.074, 1.886], [5.143, 5.943, 4.487], [5.649, 1.906, 0.017], [3.083, 0.029, 2.13], [10.422, 0.834, 9.903], [0.136, 10.032, 7.886], [10.341, 2.288, 7.215], [4.31, 10.505, 10.898]]}}, "run_times": ["melt and quench on the learned potential PET-MAD-S 1.6 (with VASP's single points, to correct its pressure), 6 runs (98 to 103 atoms): 7,264 to 8,585 s each on 4 vCPUs (AMD EPYC).", "r²SCAN+rVV10 relaxation in VASP, 6 runs (98 to 103 atoms): 549 to 1,839 s each on 16 vCPUs (AMD EPYC).", "r²SCAN response to a field in VASP, 4 runs (98 to 103 atoms): 2,253 to 3,678 s each on 16 vCPUs (AMD EPYC).", "r²SCAN response to a field in VASP (again, by damped steps, as the Born charges had missed their sum rule), 2 runs (103 atoms): 2,544 to 3,532 s each on 16 vCPUs (AMD EPYC, Intel Xeon).", "r²SCAN+rVV10 force constants in VASP, 4 runs (98 to 103 atoms): 754 to 1,292 s each on 16 vCPUs (AMD EPYC).", "r²SCAN+rVV10 elastic constants in VASP, 6 runs (98 to 103 atoms): 1,453 to 2,082 s each on 16 vCPUs (AMD EPYC).", "HSE06 levels in VASP, 4 runs (98 to 103 atoms): 138 to 309 s each on 16 vCPUs (AMD EPYC).", "r²SCAN optical spectrum in VASP, 4 runs (98 to 103 atoms): 1,005 to 1,449 s each on 16 vCPUs (AMD EPYC, Intel Xeon)."]}